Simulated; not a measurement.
{"guest": "Cl", "face": "PtSi(011)", "about": "Cl in place of Si, from the face inwards. That bears on whether it gathers at the face of a growing film of PtSi, or is buried in it. The face was cut from the crystal with a = 5.66, b = 3.63, c = 5.97 Å, with Si outermost.", "method": "Plane-wave PAW DFT in VASP 6.6.1, with its usual datasets at 450 eV. rev-vdW-DF2 made the structures, from the proposals of the learned potential PET-MAD. RPBE, BEEF-vdW and r²SCAN+rVV10 are single points on those, with all lengths scaled to each one's own lattice. The face is an ideal one, in a small cell with no other defect, and energies are electronic unless they say otherwise. The slab is Pt32Si32, 11.3 Å thick with its lowest 20 atoms held, in a cell of 0.79 nm² by 24.9 Å. Its k-mesh is 3×3 for structures and 4×4 shifted for energies, which are extrapolated from a Gaussian smearing of 0.2 eV, and have a dipole correction. The slab's runs have no spin, and each state was tested for a magnet from one start in rev-vdW-DF2. As the clean slab relaxed, an atom moved by 0.34 Å from the ideal cut. Against rev-vdW-DF2's, lengths are +0.7% in RPBE, +0.5% in BEEF-vdW, -0.5% in r²SCAN+rVV10. The guest is counted from HCl less ½ H2, in the gas, and the atom that it replaces from solid Si, which needn't be in equilibrium with this compound.", "search": "One Si atom was replaced in each of 4 of its planes. At each site, PET-MAD relaxed 32 starts up to 1.5 Å off the site, and DFT the lowest one or two that stayed within 2.4 Å of it and left the other atoms on theirs. Any structure in which whole planes of the film had slid was set aside, even if lower, since these values are for the unfaulted film. The guest may be lower between the atoms, on top of the face, or where a neighbour has filled the site, none of which is sought here, and nor is any barrier.", "known_errors": ["Our check against measurements, mostly quoted ones, had only lone atoms in pure metals, with no halogen and only two on a lattice site. It added the interstitials' zero-point energies. For the deepest H's energy against the enthalpy of solution in the bulk, in 14 cases (H), rev-vdW-DF2 was off by a mean 0.11 eV (24% of their mean size), and by 21% in the changes between them, which met our mark. The first figure is 42% in RPBE, 52% in BEEF-vdW and 23% in r²SCAN+rVV10. For the face's state against the deepest, beside the enthalpy of segregation, in 15 cases (C, S, Si and H), rev-vdW-DF2 was off by a mean 0.29 eV (23% of their mean size), and by 56% in the changes between them, which missed our mark. The first figure is 25% in RPBE, 25% in BEEF-vdW and 30% in r²SCAN+rVV10. Those on a lattice site were off by 0.70 eV (50%) and 0.75 eV (79%), against measurements that we had marked beforehand as weak.", "In random samples, the differences between a case's states and tops moved by a mean 0.01 eV (1% of their mean size) and at most 0.10 eV, in 174 cases, with two more k-points each way in rev-vdW-DF2. Lone atoms' formation energies then moved by a mean 0.01 eV (1% of their mean size) and at most 0.14 eV, in 171 cases. The Bader charges' grid wasn't tested.", "Our DFT code, a second code with its own datasets, differed on the energies between states and tops by a mean 0.02 eV (1% of their mean size) and at most 0.14 eV, in 122 cases, and in r²SCAN+rVV10 by a mean 0.02 eV (1% of their mean size) and at most 0.15 eV, in 122 cases. It didn't repeat the formation energies.", "On lattice sites, a larger slab moved those differences in rev-vdW-DF2 by a mean 0.11 eV (13% of their mean size) and at most 0.53 eV, in 18 cases, and the formation energies by a mean 0.09 eV (5% of their mean size) and at most 0.59 eV, in 20 cases.", "Between the atoms, a larger slab moved those differences in rev-vdW-DF2 by a mean 0.08 eV (4% of their mean size) and at most 0.37 eV, in 9 cases, and the formation energies by a mean 0.05 eV (4% of their mean size) and at most 0.20 eV, in 9 cases.", "With three times the starts, on the same potential, 1 of 119 states and 1 of 15 tops were new or over 0.05 eV lower."], "sites": [{"site_under_the_outermost_atoms_Å": 0.0, "the_guest_lies": "beside or over the vacancy, rather than in it", "formation_energy_eV": {"rev-vdW-DF2": -0.05, "RPBE": 0.24, "BEEF-vdW": -0.12, "r²SCAN+rVV10": -0.18, "range": "0.42 eV, 285% of their mean size", "signs": "differ"}, "energy_over_that_at_5.1_Å_eV": {"rev-vdW-DF2": -3.07, "RPBE": -3.24, "BEEF-vdW": -3.11, "r²SCAN+rVV10": -3.38, "range": "0.31 eV, 10% of their mean size", "signs": "agree"}, "in_rev-vdW-DF2": {"move_off_the_site_Å": 2.03, "height_over_the_clean_face's_outermost_atoms_Å": 1.07, "nearest_neighbours_Å": {"Pt": [2.46, 2.64]}, "bader_charge_e": -0.43, "largest_move_of_a_film_atom_Å": 0.29, "it_and_its_neighbours_Å": "Cl 0.00 0.00 1.07; Pt 1.13 -0.95 -0.90; Pt -1.13 0.96 -1.12"}}, {"site_under_the_outermost_atoms_Å": 1.9, "the_guest_lies": "in the site", "formation_energy_eV": {"rev-vdW-DF2": 3.3, "RPBE": 3.81, "BEEF-vdW": 3.3, "r²SCAN+rVV10": 3.58, "range": "0.51 eV, 15% of their mean size", "signs": "agree"}, "energy_over_that_at_5.1_Å_eV": {"rev-vdW-DF2": 0.29, "RPBE": 0.33, "BEEF-vdW": 0.31, "r²SCAN+rVV10": 0.38, "range": "0.09 eV, 27% of their mean size", "signs": "agree"}, "in_rev-vdW-DF2": {"move_off_the_site_Å": 0.58, "height_over_the_clean_face's_outermost_atoms_Å": -1.84, "nearest_neighbours_Å": {"Pt": [2.55, 2.57, 2.6, 2.71, 2.93, 3.05], "Si": [3.07]}, "bader_charge_e": -0.39, "largest_move_of_a_film_atom_Å": 0.88, "it_and_its_neighbours_Å": "Cl 0.00 0.00 -1.84; Pt 2.32 -0.15 -0.79; Pt -0.43 2.07 -0.37; Pt 0.76 1.08 -4.07; Pt -2.53 0.01 -0.87; Pt 0.75 -2.72 -1.05; Pt -0.71 -1.60 -4.34; Si -1.46 -2.06 -0.09"}}, {"site_under_the_outermost_atoms_Å": 3.1, "the_guest_lies": "in the site", "formation_energy_eV": {"rev-vdW-DF2": 3.14, "RPBE": 3.62, "BEEF-vdW": 3.12, "r²SCAN+rVV10": 3.33, "range": "0.50 eV, 15% of their mean size", "signs": "agree"}, "energy_over_that_at_5.1_Å_eV": {"rev-vdW-DF2": 0.13, "RPBE": 0.14, "BEEF-vdW": 0.13, "r²SCAN+rVV10": 0.13, "range": "0.01 eV, 8% of their mean size", "signs": "agree"}, "in_rev-vdW-DF2": {"move_off_the_site_Å": 0.42, "height_over_the_clean_face's_outermost_atoms_Å": -3.02, "nearest_neighbours_Å": {"Pt": [2.49, 2.49, 2.83, 2.83, 2.86, 2.88]}, "bader_charge_e": -0.4, "largest_move_of_a_film_atom_Å": 0.63, "it_and_its_neighbours_Å": "Cl 0.00 0.00 -3.02; Pt 2.25 0.00 -4.10; Pt -0.41 2.13 -4.25; Pt -2.66 0.04 -3.96; Pt -1.17 -0.95 -0.63; Pt 1.11 0.95 -0.56; Pt 0.62 -2.58 -4.12"}}, {"site_under_the_outermost_atoms_Å": 5.1, "the_guest_lies": "in the site", "formation_energy_eV": {"rev-vdW-DF2": 3.01, "RPBE": 3.48, "BEEF-vdW": 2.99, "r²SCAN+rVV10": 3.2, "range": "0.49 eV, 15% of their mean size", "signs": "agree"}, "in_rev-vdW-DF2": {"move_off_the_site_Å": 0.45, "height_over_the_clean_face's_outermost_atoms_Å": -5.04, "nearest_neighbours_Å": {"Pt": [2.54, 2.58, 2.63, 2.71, 2.86, 2.87]}, "bader_charge_e": -0.4, "largest_move_of_a_film_atom_Å": 0.66, "it_and_its_neighbours_Å": "Cl 0.00 0.00 -5.04; Pt -1.03 -0.99 -7.15; Pt -2.13 -0.06 -3.59; Pt 0.50 -2.25 -3.79; Pt -0.54 2.42 -3.96; Pt 2.68 -0.21 -4.06; Pt 1.25 1.02 -7.42"}}], "doubts": ["Some of these results are doubtful; see the notes after them."], "notes_on_the_results": {"doubts": ["The state at 0.0 Å isn't the lowest that was found. A structure with the guest over 2.4 Å from the site lies 0.88 eV lower, in rev-vdW-DF2 on the structures' mesh, and such structures weren't sought for themselves.", "The state at 1.9 Å isn't the lowest that was found. A structure with one of the film's atoms moved by over 1.5 Å lies 3.68 eV lower, in rev-vdW-DF2 on the structures' mesh, and such structures weren't sought for themselves."]}, "run_times": ["rev-vdW-DF2 single points on a crystal at several volumes in VASP, 2 runs (2 to 8 atoms): 395 to 790 s each on 16 vCPUs (AMD EPYC).", "RPBE single points on a crystal at several volumes in VASP, 2 runs (2 to 8 atoms): 23 to 208 s each on 16 vCPUs (AMD EPYC).", "BEEF-vdW single points on a crystal at several volumes in VASP, 2 runs (2 to 8 atoms): 395 to 862 s each on 16 vCPUs (AMD EPYC).", "r²SCAN+rVV10 single points on a crystal at several volumes in VASP, 2 runs (2 to 8 atoms): 367 to 845 s each on 16 vCPUs (AMD EPYC).", "a search with the learned potential PET-MAD, 5 runs (64 atoms): 45 to 74 s each on 16 vCPUs (AMD EPYC, Intel Xeon).", "rev-vdW-DF2 relaxation of a slab in VASP, with the learned potential PET-MAD choosing the steps, 8 runs (64 atoms): 682 to 1,064 s each on 16 vCPUs (AMD EPYC).", "rev-vdW-DF2 single point on a slab in VASP, with Bader's charges by critic2, 5 runs (64 atoms): 338 to 488 s each on 16 vCPUs (AMD EPYC, Intel Xeon).", "RPBE, BEEF-vdW and r²SCAN+rVV10 single points on a slab in VASP, 5 runs (64 atoms): 1,931 to 3,314 s each on 16 vCPUs (AMD EPYC, Intel Xeon).", "rev-vdW-DF2 test for spin in VASP, 5 runs (64 atoms): 1,245 to 8,502 s each on 16 vCPUs (AMD EPYC).", "rev-vdW-DF2 relaxation of a molecule, and its single points in four functionals, in VASP, 2 runs (2 atoms): 132 to 182 s each on 16 vCPUs (AMD EPYC)."]}